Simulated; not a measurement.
{"case": "Na as an interstitial at the interface of SiO₂ on Si(110), graded model", "method": "The results below are calculated by density functional theory, and not measured. Each follows the name of its functional. The learned potential PET-MAD relaxed 262 starting structures. From its lowest, the roomiest holes, forms found in other regions and displacements of the best, r²SCAN in our DFT code (PAW, 500 eV, Gaussian smearing of 0.1 eV) relaxed 42 to 0.02 eV/Å on a shifted 3×3 k-mesh, and gave the listed sites' values on 6×5. The slab has a dipole correction. Its two ends are held, at the distance that PET-MAD's relaxation or else the clean cell gave, unless r²SCAN's stress across it was over 0.3 GPa and so reset that. HSE06, also in our DFT code, ran on the whole cell at r²SCAN's structures. Its value is its difference from r²SCAN on 3×3, added to r²SCAN's. Taking that on 2×2 instead moves the energies and shifts that are given by up to 0.02 eV. For the lower density, only each region's lowest site, and any undistorted rival of a distorted one, were relaxed again by r²SCAN in a wider cell, with spin where they had it and values on 3×3. The meshes leave a change of under about 0.03 eV between the densities unresolved. A site has spin only where a moment is given. Nothing has spin–orbit coupling.", "check_against_measurements": "This method failed its check against measurements: at Si/SiO₂, r²SCAN missed six segregation energies from silicon's interior by 0.46 eV (root mean square), binding all five donors and acceptors 0.4 to 0.5 eV too weakly, and HSE06 did no better. Four energies that involve the oxide's interior put the dopant 2.5 to 4.6 eV too high there, and five potential steps missed measured changes in the band offset, mostly at unknown densities of dopant, by 1.06 eV, against 0.64 eV for guessing no change. No measurement tested the offsets themselves, which site is lowest, or any interface but SiO₂ on Si and on SiC.", "numerical_checks": "In 13 cases at insulators, r²SCAN single points in VASP came within 0.06 eV of our DFT code's for one segregation energy each and any shift, and a finer k-mesh moved those by up to 0.03 eV. A longer search found one lower site for that energy, of N by 0.18 eV, and a form of Se in Si that only a dense sheet can take.", "limits": "This is one ordered interface at 0 K, with one dopant atom in each cell. It has no steps, dislocations, vacancies, clusters or second phases, which can dominate a real sample, and nothing tests whether so much of the dopant would dissolve.", "interface": "Calculated figures here are r²SCAN's, unless another method is named. The slab has 30 Å of Si(110), at r²SCAN's lattice constant (a = 5.444 Å), under 16 Å of SiO₂. The oxide is one small network of SiO₄ tetrahedra, of about 2.3 g/cm³ on average, which stands in for the glass but repeats with the cell. The middle of its widest cage is about 2.9 Å from the nearest atom. No bond dangles, and hydrogen closes both outer faces. The cell has six Si atoms that bond both to O and to the semiconductor, with which they are counted. They lie over 1.9 Å of height, and of them four have one O neighbour and two have three O neighbours. Three O atoms each bridge two of them. It is from 176 networks that were annealed by switching bonds under a model of springs. Of the denser ones with this bonding, the learned potential PET-MAD picked and annealed four of low energy, and r²SCAN's energies chose among those. A real interface has many local structures, and this is only one. It was relaxed in r²SCAN with its top free, and its outer atoms at both ends are held from then on. Two dozen coolings of 3 ps with PET-MAD, which began at 700 to 1900 K, all returned to it.", "definitions": "The segregation energy is that of the cell with Na on the lowest site found at the interface, less that with it on the lowest found in one side's interior, both as an interstitial. It is negative where the dopant prefers the interface, which reaches from about 4.1 Å under the boundary to 3.4 Å over it. The boundary is the height at which Si, below, meets SiO₂. The energies in sites count from that lowest site at the interface. Every cell is neutral and has one dopant, so in an interior too the dopants form a sheet. Its carriers can pass to the other side, 1 to 2 nm away, so that reference isn't a bulk crystal's at a set Fermi level. The shift, or potential step, is the rise that the dopant gives to the bands of SiO₂ against those of Si, from the electrostatic potential at each side's deep atoms. Na was also tried in place of O or Si, with DFT only where the potential put that near the lowest. Sites that replace different atoms are compared at the chemical potentials that the crystals Si and SiO₂ set, which is the oxygen-poor limit, with silica or germania in the quartz form.", "warnings": ["Some of these results are doubtful; see the notes after them."], "dopant_density_in_1e14_per_cm2": 1.59, "segregation_energy_eV": {"from the interior of Si": {"r2SCAN": -2.37, "HSE06": -2.31}, "from the interior of SiO₂": {"r2SCAN": null, "HSE06": null}}, "potential_step_eV": {"r2SCAN": -1.77, "HSE06": -1.8}, "lowest_site_at_the_interface": {"relaxed_in": "r2SCAN", "place": "the interface", "sort": "as an interstitial", "height_over_the_boundary_A": 0.7, "neighbours": "4 O at 2.29 to 2.47 Å and 3 Si at 2.86 to 3.08 Å"}, "partition_energy_eV": {"inside SiO₂ less inside Si": {"r2SCAN": null, "HSE06": null}}, "at_a_lower_density_in_r2SCAN": {"dopant_density_in_1e14_per_cm2": 0.8, "segregation_energy_eV": {"from the interior of Si": -2.52, "from the interior of SiO₂": null}, "potential_step_eV": -1.17, "neighbours_at_the_interface": "4 O at 2.32 to 2.53 Å and 3 Si at 2.87 to 3.08 Å"}, "sites": [{"relaxed_in": "r2SCAN", "place": "the interior of Si", "sort": "as an interstitial", "height_over_the_boundary_A": -14.7, "neighbours": "10 Si at 2.50 to 2.80 Å", "counts_as_the_interface": false, "energy_eV": {"r2SCAN": 2.37, "HSE06": 2.31}}, {"relaxed_in": "r2SCAN", "place": "the interface", "sort": "as an interstitial", "height_over_the_boundary_A": -3.1, "neighbours": "10 Si at 2.48 to 2.87 Å", "counts_as_the_interface": true, "energy_eV": {"r2SCAN": 2.45}, "potential_step_eV": {"r2SCAN": -0.67}}, {"relaxed_in": "r2SCAN", "place": "the interface", "sort": "as an interstitial", "height_over_the_boundary_A": 0.7, "neighbours": "4 O at 2.29 to 2.47 Å and 3 Si at 2.86 to 3.08 Å", "counts_as_the_interface": true, "energy_eV": {"r2SCAN": 0.0, "HSE06": 0.0}, "potential_step_eV": {"r2SCAN": -1.77, "HSE06": -1.8}}, {"relaxed_in": "r2SCAN", "place": "the interface", "sort": "as an interstitial", "height_over_the_boundary_A": 1.6, "neighbours": "4 O at 2.50 to 2.85 Å and 6 Si at 2.97 to 3.44 Å", "counts_as_the_interface": true, "energy_eV": {"r2SCAN": 0.32}, "potential_step_eV": {"r2SCAN": -2.09}}, {"relaxed_in": "r2SCAN", "place": "the interface", "sort": "as an interstitial", "height_over_the_boundary_A": 3.4, "neighbours": "3 O at 2.33 to 2.55 Å", "counts_as_the_interface": true, "energy_eV": {"r2SCAN": 0.37}, "potential_step_eV": {"r2SCAN": -2.62}}, {"relaxed_in": "r2SCAN", "place": "the interior of SiO₂", "sort": "as an interstitial", "height_over_the_boundary_A": 8.9, "neighbours": "3 O at 2.43 to 2.70 Å", "counts_as_the_interface": false, "energy_eV": {"r2SCAN": 1.21}, "raises_the_upper_ends_levels_against_the_lowers_by_eV": {"r2SCAN": -2.55}}, {"relaxed_in": "r2SCAN", "place": "the interior of SiO₂", "sort": "as an interstitial", "height_over_the_boundary_A": 9.8, "neighbours": "5 O at 2.53 to 3.00 Å", "counts_as_the_interface": false, "energy_eV": {"r2SCAN": 1.17}, "raises_the_upper_ends_levels_against_the_lowers_by_eV": {"r2SCAN": -2.65}}], "change_in_an_electrons_potential_energy": {"about": "In r²SCAN, with the dopant on that lowest site: the median over the other atoms in slices of 4 Å, against the deep atoms of Si.", "height_over_the_boundary_A": [-29, -25, -21, -18, -14, -10, -6, -2, 2, 6, 10, 14], "eV": [0.01, 0.01, 0.0, -0.01, -0.03, -0.1, -0.25, -0.73, -1.6, -1.77, -1.76, -1.76]}, "why_null": ["For r²SCAN's segregation energy from SiO₂, HSE06's segregation energy from SiO₂, r²SCAN's partition energy, HSE06's partition energy and the lower density's energy from SiO₂: inside SiO₂ the dopant trades charge with Si, so that its energy there is largely that of charging the slab, and depends on its depth."], "structures": {"about": "Cartesian positions in Å, both relaxed in r²SCAN. The doped one has the lowest site at the interface, and began from PET-MAD's relaxed structure. Atoms count from 1.", "cell": [[6.668, 0.0, 0.0], [0.0, 9.4299, 0.0], [0.0, 0.0, 60.9979]], "boundary_z": 37.82, "held_atoms": [91, 92, 93, 94, 95, 96, 97, 98, 99, 100, 101, 102, 118, 120, 124, 126, 127, 128, 129, 130, 133, 145, 156, 165], "clean": ["Si 0.567 1.468 48.106", "Si 3.583 3.421 53.250", "Si 2.363 8.650 47.657", "Si 4.360 9.141 45.310", "Si 5.279 6.269 39.639", "Si 2.171 5.567 36.552", "Si 3.274 2.391 34.633", "Si 5.557 3.110 34.696", "Si 3.353 0.015 34.574", "Si 1.094 6.248 34.591", "Si 5.528 5.514 34.767", "Si 1.155 8.598 34.629", "Si 2.209 3.135 32.686", "Si 4.441 6.265 32.781", "Si 4.466 8.627 32.688", "Si 2.220 5.480 32.687", "Si 0.011 0.001 32.736", "Si 6.649 2.363 32.731", "Si 5.549 5.493 30.831", "Si 5.548 3.136 30.798", "Si 1.115 8.644 30.801", "Si 1.103 6.286 30.785", "Si 3.342 9.411 30.773", "Si 3.331 2.338 30.779", "Si 4.442 6.275 28.891", "Si 4.449 8.631 28.855", "Si 0.001 9.424 28.873", "Si 2.218 3.134 28.862", "Si 2.218 5.494 28.866", "Si 6.663 2.351 28.872", "Si 3.331 2.349 26.940", "Si 5.553 3.135 26.946", "Si 3.334 9.421 26.936", "Si 1.108 6.279 26.943", "Si 5.553 5.492 26.959", "Si 1.111 8.637 26.946", "Si 2.220 3.136 25.016", "Si 4.443 6.279 25.029", "Si 4.444 8.636 25.014", "Si 2.220 5.494 25.019", "Si 6.666 9.423 25.021", "Si 6.665 2.350 25.020", "Si 5.554 5.494 23.101", "Si 5.554 3.136 23.095", "Si 1.110 8.638 23.095", "Si 1.109 6.280 23.094", "Si 3.332 9.423 23.091", "Si 3.332 2.350 23.093", "Si 4.443 6.280 21.173", "Si 4.444 8.638 21.168", "Si 6.666 9.424 21.170", "Si 2.221 3.137 21.169", "Si 2.220 5.495 21.170", "Si 6.666 2.352 21.170", "Si 3.332 2.352 19.244", "Si 5.555 3.138 19.245", "Si 3.332 9.424 19.244", "Si 1.109 6.282 19.245", "Si 5.555 5.495 19.247", "Si 1.110 8.639 19.245", "Si 2.221 3.139 17.319", "Si 4.444 6.282 17.321", "Si 4.444 8.639 17.319", "Si 2.221 5.496 17.320", "Si 6.666 9.426 17.320", "Si 6.666 2.353 17.320", "Si 5.555 5.497 15.396", "Si 5.555 3.140 15.395", "Si 1.110 8.640 15.395", "Si 1.110 6.283 15.395", "Si 3.333 9.426 15.395", "Si 3.333 2.354 15.395", "Si 4.444 6.284 13.471", "Si 4.444 8.641 13.470", "Si 6.667 9.427 13.471", "Si 2.222 3.140 13.470", "Si 2.222 5.498 13.471", "Si 6.667 2.355 13.471", "Si 3.334 2.355 11.547", "Si 5.555 3.142 11.547", "Si 3.333 9.428 11.547", "Si 1.110 6.285 11.547", "Si 5.556 5.499 11.547", "Si 1.111 8.642 11.547", "Si 2.221 3.143 9.626", "Si 4.444 6.286 9.626", "Si 4.446 8.642 9.626", "Si 2.223 5.499 9.626", "Si 6.666 9.430 9.626", "Si 0.001 2.356 9.626", "Si 5.557 5.501 7.713", "Si 5.557 3.143 7.713", "Si 1.111 8.644 7.713", "Si 1.111 6.287 7.713", "Si 3.334 0.000 7.713", "Si 3.334 2.357 7.713", "H 4.857 5.996 6.500", "H 6.257 2.648 6.500", "H 0.411 9.139 6.500", "H 1.811 5.792 6.500", "H 4.034 8.935 6.500", "H 2.634 2.852 6.500", "Si 6.418 1.852 45.154", "Si 0.259 4.402 48.715", "Si 2.346 7.737 43.420", "Si 0.923 7.784 38.429", "Si 4.346 6.399 36.691", "Si 4.501 8.812 36.525", "Si 3.590 4.908 43.981", "Si 5.688 4.008 41.790", "Si 1.596 2.778 43.025", "Si 2.206 3.159 36.647", "Si 0.143 9.240 36.651", "Si 5.937 0.711 50.585", "Si 6.625 2.201 36.651", "Si 3.734 1.757 40.960", "Si 3.093 8.274 40.574", "Si 1.174 1.818 52.686", "Si 0.315 7.496 45.558", "Si 0.372 7.428 51.647", "Si 2.491 6.385 49.655", "Si 5.752 4.823 45.959", "Si 5.042 5.104 50.980", "Si 3.822 0.589 52.675", "Si 3.871 2.070 37.960", "H 0.418 1.732 53.941", "H 3.541 4.177 54.505", "H 4.339 8.832 53.365", "H 0.593 7.793 53.045", "O 2.201 0.548 52.576", "O 5.015 1.116 44.850", "O 0.981 3.002 48.362", "O 2.069 3.185 52.666", "O 5.935 1.126 49.021", "O 5.844 4.786 47.569", "O 6.095 4.271 50.087", "O 3.858 0.455 37.638", "O 2.616 3.622 43.957", "O 5.730 4.968 40.485", "O 2.706 6.184 43.600", "O 0.297 1.226 46.535", "O 1.432 5.500 48.815", "O 6.576 8.674 50.731", "O 1.759 0.462 48.503", "O 5.826 6.357 51.617", "O 5.037 2.548 41.501", "O 6.431 7.404 39.507", "O 0.169 1.768 51.427", "O 3.801 5.553 50.061", "O 0.154 5.900 45.423", "O 2.452 1.995 41.908", "O 3.427 9.274 46.617", "O 2.141 8.436 39.276", "O 6.182 3.418 45.329", "O 4.240 5.125 45.458", "O 4.500 4.187 52.180", "O 5.511 8.101 45.724", "O 1.756 6.862 51.020", "O 5.438 2.569 37.777", "O 0.974 8.060 44.201", "O 3.535 8.634 44.030", "O 4.030 6.973 40.387", "O 2.147 8.062 41.863", "O 1.219 7.853 46.839", "O 4.214 1.937 53.514", "O 4.800 4.745 42.921", "O 0.532 3.767 42.305", "O 4.002 0.166 40.816", "O 3.408 2.334 39.487", "O 2.989 7.616 48.728", "O 1.357 6.344 37.779", "O 4.891 5.794 38.137", "O 4.431 0.701 51.171", "O 0.819 1.691 43.951"], "doped": ["Si 0.565 1.478 48.106", "Si 3.583 3.421 53.251", "Si 2.356 8.658 47.662", "Si 4.349 9.154 45.315", "Si 5.256 6.342 39.679", "Si 2.213 5.519 36.539", "Si 3.295 2.336 34.589", "Si 5.569 3.041 34.671", "Si 3.373 -0.044 34.581", "Si 1.110 6.186 34.598", "Si 5.540 5.449 34.785", "Si 1.186 8.525 34.593", "Si 2.203 3.081 32.664", "Si 4.451 6.207 32.800", "Si 4.483 8.565 32.695", "Si 2.236 5.417 32.695", "Si 0.017 -0.052 32.730", "Si 6.659 2.300 32.709", "Si 5.556 5.438 30.842", "Si 5.544 3.084 30.795", "Si 1.121 8.590 30.801", "Si 1.106 6.234 30.800", "Si 3.345 9.358 30.785", "Si 3.333 2.281 30.772", "Si 4.443 6.227 28.907", "Si 4.451 8.580 28.867", "Si 0.000 9.376 28.882", "Si 2.215 3.086 28.867", "Si 2.220 5.444 28.881", "Si 6.664 2.302 28.875", "Si 3.330 2.304 26.947", "Si 5.550 3.092 26.956", "Si 3.332 9.377 26.952", "Si 1.107 6.235 26.960", "Si 5.553 5.448 26.974", "Si 1.110 8.592 26.957", "Si 2.217 3.096 25.028", "Si 4.442 6.239 25.046", "Si 4.443 8.596 25.030", "Si 2.218 5.454 25.035", "Si 6.664 9.383 25.035", "Si 6.663 2.311 25.032", "Si 5.552 5.459 23.116", "Si 5.552 3.102 23.109", "Si 1.108 8.602 23.109", "Si 1.107 6.245 23.112", "Si 3.330 9.388 23.108", "Si 3.330 2.315 23.105", "Si 4.442 6.250 21.191", "Si 4.442 8.607 21.184", "Si 6.664 9.394 21.186", "Si 2.219 3.107 21.184", "Si 2.219 5.464 21.186", "Si 6.664 2.321 21.184", "Si 3.331 2.326 19.259", "Si 5.553 3.112 19.261", "Si 3.331 9.398 19.260", "Si 1.108 6.255 19.262", "Si 5.553 5.469 19.263", "Si 1.108 8.613 19.260", "Si 2.220 3.117 17.335", "Si 4.443 6.260 17.338", "Si 4.442 8.618 17.335", "Si 2.220 5.475 17.336", "Si 6.665 9.404 17.336", "Si 6.665 2.331 17.335", "Si 5.554 5.480 15.412", "Si 5.555 3.122 15.411", "Si 1.109 8.623 15.411", "Si 1.109 6.266 15.412", "Si 3.332 9.409 15.411", "Si 3.331 2.336 15.410", "Si 4.444 6.271 13.487", "Si 4.443 8.628 13.486", "Si 6.666 9.414 13.487", "Si 2.221 3.127 13.486", "Si 2.220 5.485 13.486", "Si 6.666 2.342 13.486", "Si 3.333 2.346 11.562", "Si 5.555 3.133 11.563", "Si 3.332 9.419 11.563", "Si 1.110 6.276 11.563", "Si 5.556 5.490 11.563", "Si 1.110 8.633 11.563", "Si 2.220 3.138 9.642", "Si 4.443 6.282 9.643", "Si 4.445 8.637 9.641", "Si 2.222 5.494 9.641", "Si 6.666 9.425 9.643", "Si 0.000 2.351 9.641", "Si 5.557 5.501 7.728", "Si 5.557 3.143 7.728", "Si 1.111 8.644 7.728", "Si 1.111 6.287 7.728", "Si 3.334 0.000 7.728", "Si 3.334 2.357 7.728", "H 4.857 5.996 6.515", "H 6.257 2.648 6.515", "H 0.411 9.139 6.515", "H 1.811 5.792 6.515", "H 4.034 8.935 6.515", "H 2.634 2.852 6.515", "Si 6.418 1.866 45.149", "Si 0.259 4.409 48.715", "Si 2.320 7.769 43.431", "Si 0.937 7.731 38.396", "Si 4.366 6.369 36.693", "Si 4.526 8.764 36.527", "Si 3.565 4.945 44.000", "Si 5.662 4.050 41.830", "Si 1.588 2.812 43.019", "Si 2.250 3.096 36.598", "Si 0.170 9.139 36.603", "Si 5.938 0.712 50.584", "Si 6.686 2.068 36.546", "Si 3.728 1.799 40.938", "Si 3.064 8.303 40.587", "Si 1.174 1.818 52.686", "Si 0.299 7.513 45.571", "Si 0.372 7.428 51.647", "Si 2.491 6.391 49.656", "Si 5.742 4.836 45.961", "Si 5.040 5.105 50.980", "Si 3.822 0.589 52.675", "Si 3.939 2.036 37.914", "H 0.418 1.732 53.941", "H 3.541 4.177 54.505", "H 4.339 8.833 53.365", "H 0.593 7.793 53.045", "O 2.201 0.548 52.576", "O 5.017 1.123 44.853", "O 0.982 3.010 48.365", "O 2.069 3.185 52.666", "O 5.933 1.131 49.020", "O 5.844 4.791 47.569", "O 6.093 4.274 50.086", "O 3.937 0.410 37.693", "O 2.615 3.642 43.956", "O 5.746 4.995 40.500", "O 2.666 6.212 43.630", "O 0.303 1.246 46.531", "O 1.430 5.507 48.816", "O 6.576 8.674 50.730", "O 1.754 0.470 48.509", "O 5.826 6.357 51.617", "O 5.017 2.591 41.538", "O 6.453 7.411 39.535", "O 0.169 1.768 51.426", "O 3.801 5.557 50.060", "O 0.140 5.916 45.422", "O 2.423 2.075 41.856", "O 3.409 9.289 46.617", "O 2.151 8.388 39.270", "O 6.166 3.433 45.319", "O 4.225 5.143 45.473", "O 4.500 4.187 52.180", "O 5.492 8.110 45.742", "O 1.758 6.865 51.022", "O 5.542 2.518 37.775", "O 0.955 8.099 44.223", "O 3.524 8.653 44.034", "O 4.034 7.008 40.475", "O 2.111 8.092 41.877", "O 1.204 7.860 46.855", "O 4.214 1.937 53.514", "O 4.776 4.817 42.932", "O 0.512 3.814 42.330", "O 3.961 0.201 40.846", "O 3.487 2.371 39.457", "O 2.988 7.624 48.729", "O 1.351 6.210 37.862", "O 4.923 5.769 38.200", "O 4.432 0.701 51.171", "O 0.818 1.716 43.940", "Na 0.165 4.236 38.556"]}, "notes_on_the_results": {"warnings": ["The doped cell has a partly filled band. So its step includes the band bending in Si by any carriers that balance the dopant's charge, and isn't a change in the band offset."]}, "run_times": ["r²SCAN relaxation in our DFT code, 46 runs (174 to 349 atoms): 93 to 1,649 s each on 16 vCPUs (AMD EPYC).", "search of the dopant's sites with the learned potential PET-MAD (174 atoms): 1,342 s on 16 vCPUs (AMD EPYC).", "r²SCAN single point in our DFT code, 21 runs (2 to 349 atoms): 4 to 453 s each on 16 vCPUs (AMD EPYC).", "r²SCAN single point in our DFT code, 2 runs (175 atoms): 379 to 1,115 s each on 32 vCPUs (AMD EPYC).", "HSE06 single point in our DFT code, 3 runs (174 to 175 atoms): 162 to 208 s each on 32 vCPUs (AMD EPYC).", "HSE06 single point in our DFT code, 3 runs (174 to 175 atoms): 115 to 156 s each on 16 vCPUs (AMD EPYC).", "r²SCAN band edges of a bulk crystal in our DFT code, 2 runs (2 atoms): 4 to 5 s each on 16 vCPUs (AMD EPYC).", "HSE06 band edges of a bulk crystal in our DFT code (2 atoms): 6 s on 16 vCPUs (AMD EPYC)."]}